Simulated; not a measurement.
{"step": "Ni(acac)2* → Ni(CH3C(O)CC(CH3)O)(acac)* + H*", "covered_by": "Ni*, 36 in the cell, or 21.9 a nm²", "abbreviations": {"acac": "acetylacetonate, C5H7O2"}, "face": "NiAl(110)", "about": "Part of a network of reactions for the thermal atomic layer deposition of NiAl on itself. The slab was cut from the crystal at rev-vdW-DF2's lattice (a = 2.881 Å), and is 6.2 Å thick, with its lowest 50% of atoms held and Al and Ni outermost. In rev-vdW-DF2 it had the lowest surface energy of 8 endings of 5 low-index faces that aren't polar, each in its smallest cell, at chemical potentials midway between those of the film's equilibria with its two neighbouring solids. In rev-vdW-DF2's tests of this slab with Cl, CO and an adatom, a finer k-mesh than the energies' moved an energy of adsorption by up to 0.02 eV (1.2%), a wider cell (where the site was the same) by 0.01 eV (1.1%), and more held layers by 0.04 eV (2.9%), where the percentages are of those energies' mean size.", "method": "Plane-wave PAW DFT in our DFT code. rev-vdW-DF2 made the structures and vibrations, from starts that learned potentials proposed, and r²SCAN+rVV10, optB88-vdW and RPBE are single points on those structures. optB88-vdW is close kin to rev-vdW-DF2, so their agreement shows little. RPBE has no dispersion, so it binds large fragments too weakly, to the slab and to each other. A star marks what is adsorbed. Energies are electronic, with no zero-point energy unless they say so. PET-MAD ran with D3 dispersion. The slab is Al56Ni56, with its lowest 56 atoms held, in a cell of 1.64 nm² by 25 Å, with a dipole correction. Its k-mesh is 2×2 shifted for structures and 3×3 for energies, which are extrapolated from a Gaussian smearing of 0.2 eV. Each energy had a search for lower electronic states. rev-vdW-DF2's also tested for a magnet, and the other methods have spin only where it found one. In a bond or a structure the slab's atoms are marked (s) and the layer's (l), and z is from the slab's highest atom under the layer alone. Atoms count as bonded within 1.22 times the sum of their covalent radii plus 0.1 Å, and hollows of different stacking aren't told apart. Wavenumbers are with the slab held still, so by the reduced mass the stretch of a bond to one of its atoms is too low, by up to about half where that atom is much the lighter. The layer is held still too, so the stretch of a heavy atom's bond to one of its light atoms can be several times too low. The layer serves as the surface. Its atoms stay near their places in the lowest arrangement found in which all touch the slab, and none of the slab's moves by over about 1.8 Å. Each energy is taken against that layer alone. Whatever the equation names is added to the whole layer. Whether such a layer would form, or last at a process's temperature, isn't tested here. Each reactant and product is at its lowest found, in a cell of its own with the whole layer. But Ni(acac)2* was sought by landing the free molecule, so a lower form may lie behind a barrier. A path may pass through such a form, and the values still count from the given one.", "the_layer_alone_in_rev-vdW-DF2": {"copies_by_their_bonds": {"Ni to 2 Al and 1 Ni": 16, "Ni to 2 Al and 2 Ni": 6, "Ni to 1 Al": 6, "Ni to 1 Al and 2 Ni": 4, "Ni to 1 Ni": 4}, "contacts_of_bonding_length_between_copies": {"Ni–Ni": 108}}, "search": "The learned potential PET-MAD began 18 scans and 40 guesses with the bonds half made, and refined the lowest. DFT tried 3 of its lowest paths, and a lower one may exist. Moves between sites are taken to be faster than the step.", "known_errors": ["Against 15 barriers of small molecules on Ru, Rh, Ir and NiAl, derived from measurements (three are those of functionals that match molecular beams, one of them RPBE), the mean absolute error was 0.41 eV (46% of the mean size) in rev-vdW-DF2, 0.50 (55%) in r²SCAN+rVV10, 0.35 (39%) in optB88-vdW and 0.16 (18%) in RPBE. On average rev-vdW-DF2 put the 7 from the gas 0.56 eV (77%) too low, the 5 splittings on the surface 0.29 eV (31%) too low and the 3 recombinations 0.28 eV (22%) too high. In rev-vdW-DF2, 29 differences between them of over 0.2 eV (0.87 on average) were 58% off, and 86% had the right sign. So rev-vdW-DF2 missed our pass mark (0.2 eV and 25%, with differences under 50% off and 85% right in sign). RPBE met it. Trends between faces are barely tested. No measured case had a halogen, a precursor or a large ligand, or was on Mo or a silicide.", "In all 26 whole reactions that were checked against tabulated enthalpies (of metal halides, carbonyls and RuO₄), all four methods put the way from the gaseous precursor to the film too far uphill, by a mean 1.6 to 1.9 eV a molecule (47% to 57% of the mean size). Their spread doesn't show this error, and how it's shared among the steps is unknown.", "That check is of clean faces. Among spectators only two values were checked, water's binding among O on Ru and CO's barrier to burning among O on Rh (with 0.44 of a layer, against the measured 0.5), and the mean absolute error was 0.18 eV (20% of the mean size) in rev-vdW-DF2, 0.33 (37%) in r²SCAN+rVV10, 0.18 (21%) in optB88-vdW and 0.27 (30%) in RPBE. These are too few for a pass.", "A lower arrangement may exist. A fragment that is no step's reactant has seldom had such a start.", "Of 161 random states and tops on covered faces, a search twice as long from another seed found one lower by over 0.1 eV for 29 (18%), by 1.12 eV at most, and only a higher one for 25. It found one for 1 of the 2 that had none.", "In 14 random cases with no spin in the narrower cells, VASP's r²SCAN+rVV10 gave the saddles' heights over their two ends within 0.008 eV of this program's on average (1.0% of their mean size), and 0.04 eV at worst."], "outcome": "The top is a saddle that was converged on DFT's forces, with a negative curvature along its mode. DFT relaxations from its two sides gave the structures before and after it. Those could stop at 0.05 eV/Å, so either may be a shelf and no true minimum.", "top_above_the_reactants_eV": {"covered": {"rev-vdW-DF2": 1.3, "r²SCAN+rVV10": 1.01, "optB88-vdW": 1.47, "RPBE": 1.65, "range": "0.64 eV, 47% of their mean size (0.46 eV without RPBE)"}, "clean": {"rev-vdW-DF2": 1.68, "r²SCAN+rVV10": 2.02, "optB88-vdW": 1.84, "RPBE": 2.39}}, "top_above_the_free_molecule_eV": {"covered": {"rev-vdW-DF2": -1.83, "r²SCAN+rVV10": -2.4, "optB88-vdW": -1.82, "RPBE": 1.31, "range": "3.71 eV, 202% of their mean size (0.58 eV without RPBE)", "signs": "differ, but only by RPBE's"}, "clean": {"rev-vdW-DF2": -0.09, "r²SCAN+rVV10": -0.33, "optB88-vdW": -0.19, "RPBE": 2.46}}, "rise_of_the_top_from_the_clean_face_eV": {"rev-vdW-DF2": -1.74, "r²SCAN+rVV10": -2.07, "optB88-vdW": -1.63, "RPBE": -1.15, "range": "0.92 eV, 56% of their mean size (0.44 eV without RPBE)", "signs": "agree"}, "rates": {"about": "By transition-state theory, at kT/h over the highest in free energy of the top and the two sides, with no tunnelling, diffusion or count of equivalent paths. Where two fragments meet, a constant is per site, and is to be multiplied by both coverages. The adsorbate's atoms vibrate harmonically on a rigid slab, with imaginary modes and those under 50 cm⁻¹ raised to that, which understates the entropy of what is loosely bound. They leave out the layer's own vibrations and the entropy of its arrangements. The products apart have no energy here, so no rise to them is counted.", "°C": [200, 300, 400], "forward": {"rev-vdW-DF2_zero_point_change_to_the_top_eV": -0.22, "rev-vdW-DF2_prefactor_over_the_top_at_300_°C_per_s": "1.5e+12", "log10_rate_constant_per_s": {"rev-vdW-DF2": [0.6, 2.7, 4.2], "r²SCAN+rVV10": [3.7, 5.3, 6.4], "optB88-vdW": [-1.2, 1.2, 2.9], "RPBE": [-3.1, -0.4, 1.6], "range": [6.8, 5.7, 4.8], "range_without_RPBE": [4.9, 4.1, 3.5]}}, "from_the_gas": {"about": "Of an ideal gas that is trapped at every collision, and then either leaves or takes this step, on 15 sites a nm².", "collisions_per_site_and_s_at_10_Pa": [5000.0, 4600.0, 4200.0], "log10_chance_per_collision": {"rev-vdW-DF2": [0.0, 0.0, 0.0], "r²SCAN+rVV10": [0.0, 0.0, 0.0], "optB88-vdW": [0.0, 0.0, 0.0], "RPBE": [-20.2, -18.1, -16.5], "range": [20.2, 18.1, 16.5], "range_without_RPBE": [0.0, 0.0, 0.0]}}}, "in_rev-vdW-DF2": {"apart": {"Ni(acac)2*": "Ni to 2 Ni; C to 1 Ni (×4); O to 1 Ni (×2)"}, "along_the_path": {"before": {"eV_against_the_top_on_the_structures_mesh": -0.79, "parting_C22–H23_Å": 1.12, "bonded": "Ni to 1 Ni; C to 1 Ni (×4); C to 2 Ni; O to 1 Ni (×2); C to 3 Ni"}, "top": {"eV_against_the_top_on_the_structures_mesh": 0.0, "parting_C22–H23_Å": 1.84, "bonded": "Ni to 1 Ni; C to 1 Ni (×4); C to 2 Ni; O to 1 Ni (×2); C to 3 Ni; H to 1 Ni"}, "after": {"eV_against_the_top_on_the_structures_mesh": -0.6, "parting_C22–H23_Å": 3.37, "bonded": "Ni to 1 Ni; C to 1 Ni (×4); C to 2 Ni; O to 1 Ni (×2); C to 3 Ni; H to 3 Ni"}}, "at_the_top": {"bonds_to_the_slab_Å": {"Ni1–Ni(l)": [2.7], "C6–Ni(l)": [2.07], "C8–Ni(l)": [2.08, 2.27], "C10–Ni(l)": [2.15], "C20–Ni(l)": [2.08], "O21–Ni(l)": [1.97], "C22–Ni(l)": [1.87, 2.15, 2.15], "H23–Ni(l)": [1.5], "C24–Ni(l)": [2.09], "O29–Ni(l)": [1.98]}, "own_bonds_Å": {"C2–C6": 1.51, "Ni1–O7": 1.85, "C6–O7": 1.3, "C6–C8": 1.47, "C8–C10": 1.45, "C10–C11": 1.51, "Ni1–O15": 1.87, "C10–O15": 1.3, "C16–C20": 1.51, "Ni1–O21": 1.87, "C20–O21": 1.35, "C20–C22": 1.45, "C22–C24": 1.47, "C24–C25": 1.51, "Ni1–O29": 1.9, "C24–O29": 1.37}, "bader_charge_e": -0.87, "bader_charges_e": {"Ni1": 1.01, "C2": 0.03, "C6": 0.64, "O7": -1.04, "C8": -0.16, "C10": 0.64, "C11": 0.02, "O15": -1.05, "C16": 0.03, "C20": 0.49, "O21": -1.02, "C22": -0.24, "C24": 0.46, "C25": 0.04, "O29": -1.01}, "work_function_eV": {"the_layer_alone": 5.33, "with_it": 4.42}, "moment_of_the_cell_μB": {"the_layer_alone": 5.74, "with_it": 5.03}, "wavenumbers_cm-1": "629i 62 81 90 114 127 132 149 172 173 182 185 197 210 219 222 223 237 251 269 280 294 306 336 354 379 398 405 427 440 449 470 474 535 549 554 637 657 665 826 839 870 875 895 947 968 979 985 992 996 998 1000 1119 1127 1154 1171 1189 1257 1296 1337 1340 1341 1342 1346 1373 1403 1404 1405 1410 1411 1413 1420 1423 1810 2911 2911 2915 2923 2988 2994 2995 2997 3026 3030 3032 3038 3046", "structure_Å": "Ni1 0.00 0.00 4.26; C2 1.84 3.63 5.04; H3 1.82 3.55 6.15; H4 2.84 3.35 4.69; H5 1.64 4.67 4.75; C6 0.81 2.68 4.48; O7 1.14 1.42 4.58; C8 -0.57 3.15 4.30; H9 -0.72 4.21 4.56; C10 -1.69 2.27 4.57; C11 -2.93 2.81 5.24; H12 -3.14 3.85 4.94; H13 -2.77 2.78 6.34; H14 -3.79 2.18 5.00; O15 -1.55 0.98 4.64; C16 -1.96 -3.62 4.64; H17 -2.99 -3.27 4.48; H18 -1.75 -3.58 5.73; H19 -1.86 -4.66 4.31; C20 -0.97 -2.72 3.95; O21 -1.22 -1.42 4.25; C22 0.37 -3.18 3.62; H23 0.62 -4.93 4.14; C24 1.58 -2.43 3.94; C25 2.68 -3.12 4.72; H26 3.62 -2.56 4.65; H27 2.38 -3.16 5.78; H28 2.85 -4.15 4.36; O29 1.55 -1.09 4.20; Ni(l) -1.98 -0.72 2.58; Ni(l) 0.42 3.01 2.48; Ni(l) -2.03 2.97 2.57; Ni(l) -0.84 -2.83 1.87; Ni(l) 0.41 -4.80 2.67; Ni(l) 1.53 -2.72 1.87; Ni(l) 2.61 -0.72 2.57"}}, "notes": ["Ni(acac)2* is bound differently on the clean face (Ni to 2 Al and 2 Ni; O to 1 Al (×2)), so the two faces' values are of unlike states.", "Ni(acac)2* is taken as it lands from the gas, with no full bond from its Ni to the slab. A form with one may be much lower, and may be the one in which it lands on another face."], "doubts": ["Some of these results are doubtful; see the notes after them."], "notes_on_the_results": {"doubts": ["Ni(acac)2* has a moment in r²SCAN+rVV10 that differs from rev-vdW-DF2's by over 2 μB, so that energy may include the slab's own magnetism.", "Ni(acac)2* had the program's warning on its electronic state: unconfirmed nonmagnetic state.", "The top moves distant atoms of the slab or the layer by up to 0.78 Å, so its energy may include a change of the face itself.", "The top has a moment in r²SCAN+rVV10 and RPBE that differs from rev-vdW-DF2's by over 2 μB, so that energy may include the slab's own magnetism.", "The top had the program's warning on its electronic state: unconfirmed state.", "The layer alone has a moment in r²SCAN+rVV10 and RPBE that differs from rev-vdW-DF2's by over 2 μB, so that energy may include the slab's own magnetism.", "The layer alone had the program's warning on its electronic state: unconfirmed state."]}, "run_times": ["a search for a fragment's layers with the learned potential PET-MAD (151 atoms): 4,336 s on 16 vCPUs (AMD EPYC).", "anneals by molecular dynamics, and relaxations with a learned potential, and not DFT (148 atoms): 65 s on one shared H100.", "relaxations with a learned potential, and not DFT (148 atoms): 2 s on one shared H100.", "rev-vdW-DF2 relaxation of a slab in our DFT code, 5 runs (148 atoms): 333 to 999 s each on 16 vCPUs (AMD EPYC).", "rev-vdW-DF2 single point on a slab in our DFT code, with a search for lower electronic states, 3 runs (148 to 177 atoms): 835 to 3,207 s each on 32 vCPUs (AMD EPYC, Intel Xeon).", "a search for a fragment's poses with the learned potential PET-MAD (177 atoms): 3,005 s on 16 vCPUs (AMD EPYC).", "a search for a step's saddles with the learned potential PET-MAD (177 atoms): 2,760 s on 16 vCPUs (AMD EPYC).", "rev-vdW-DF2 search for a saddle and its ends in our DFT code, with the learned potential PET-MAD choosing the steps (177 atoms): 4,726 s on 16 vCPUs (AMD EPYC).", "r²SCAN+rVV10 single point on a slab in our DFT code, with a search for lower electronic states, 2 runs (148 to 177 atoms): 1,137 to 3,514 s each on 32 vCPUs (AMD EPYC, Intel Xeon).", "optB88-vdW single point on a slab in our DFT code, with a search for lower electronic states, 2 runs (148 to 177 atoms): 463 to 1,214 s each on 32 vCPUs (AMD EPYC, Intel Xeon).", "RPBE single point on a slab in our DFT code, with a search for lower electronic states, 2 runs (148 to 177 atoms): 381 to 1,053 s each on 32 vCPUs (AMD EPYC, Intel Xeon).", "rev-vdW-DF2 single point on a slab in our DFT code, with a search for lower electronic states (148 atoms): 469 s on 16 vCPUs (AMD EPYC).", "rev-vdW-DF2 force constants of an adsorbate by finite differences in our DFT code, 5 runs (177 atoms): 1,914 to 3,272 s each on 16 vCPUs (AMD EPYC, Intel Xeon)."]}